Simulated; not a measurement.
{"formula": "CaCuSeF", "space_group": "P4/nmm", "property": "orbital make-up of the electronic states", "method": {"name": "r²SCAN, with Löwdin's projections of the states", "program": "our DFT code", "known_error": "In our tests on 61 crystals, our DFT code and VASP agreed within 0.05 eV on a centre and 1 point on a share nine times in ten, but another choice of orbitals often changes a share by 10 to 60% of itself, and typically moves a centre by 0.1 eV, or by 0.3 for an early metal's d and 0.7 for a metal's p."}, "notes": ["Our DFT code projects the states on free atoms' orbitals, made orthogonal by Löwdin's method, and our own script averages over energy, so counts and shares are approximate.", "A shell's centre is the mean energy of the middle 80% of its filled states, over all its element's atoms, and its marks are the means around their 10% and 90% points. Its count includes its share of the bonds, so a formally empty shell has one too.", "What a shell has below the lowest energy that is counted, as in the 2s bands of N, O and F, is left out, so its count can be short.", "Energies are from the valence-band top, and states are counted down to −12 eV. A shell may have gaps between its marks, so its centre is a mean and needn't be a level. Weight in a distant band can pull a mark far out, and the centre too.", "The shares of the highest filled and the lowest empty state are means over any states that are degenerate with them. Those within 0.3 eV can differ, since a flatter band nearby can outweigh that state.", "The empty d shell of Ca is projected on for the shares, and not for the counts.", "The d shell of Ca is wide enough to take in part of the neighbours' states, so its weight in the filled states can be too high.", "These states are calculated without spin–orbit coupling, which would split Se 4p.", "The remaining notes are on the crystal's structure and ground state.", "r²SCAN puts Cu's and Ag's filled d levels too high, so such a compound's gap is typically 0.6 to 1.1 eV too narrow, and can close."], "caution": "Some of these results are doubtful; see the notes after them.", "structure": {"origin_choice": 2, "cell": {"a": 3.885, "c": 8.649}, "sites": [["Ca", "2c", 0.25, 0.25, 0.3487], ["Cu", "2a", 0.75, 0.25, 0], ["Se", "2c", 0.25, 0.25, 0.8177], ["F", "2b", 0.75, 0.25, 0.5]], "relaxed_in": "r²SCAN", "starting_structure": "a calculated one, made by putting other elements into a structure from the Materials Project or the Crystallography Open Database and relaxing it with the learned potential PET-OMat"}, "values": {"filled_shells": {"Cu 3d": {"electrons_per_atom": 9.8, "centre_eV": -2.07, "lower_mark_eV": -3.8, "upper_mark_eV": -0.8}, "Se 4p": {"electrons_per_atom": 5.2, "centre_eV": -3.59, "lower_mark_eV": -5.6, "upper_mark_eV": -0.7}, "F 2p": {"electrons_per_atom": 5.8, "centre_eV": -6.5, "lower_mark_eV": -7.2, "upper_mark_eV": -5.6}}, "shares_within_0.3_eV_of_the_valence_band_top_percent": {"Se 4p": 49, "Cu 3d": 43, "Ca 3d": 5, "the rest": 3}, "shares_within_0.3_eV_of_the_conduction_band_bottom_percent": {"Se 4p": 14, "Ca 3d": 3, "F 2p": 1, "the rest": 82}, "shares_of_the_highest_filled_state_percent": {"Se 4p": 54, "Cu 3d": 41, "Ca 3d": 3, "the rest": 1}, "shares_of_the_lowest_empty_state_percent": {"Se 4p": 11, "Ca 3d": 1, "the rest": 88}}, "ground_state": {"method": "r²SCAN", "program": "our DFT code", "energy_above_hull_meV_per_atom": 11, "magnetic_order": "none"}, "notes_on_the_results": {"notes": ["The rest of the states lies in shells that aren't named, such as most elements' outer s, or in no orbital, as between the atoms. At the conduction-band bottom it is so large that the named shells are a poor description. Most metals' empty p shells aren't projected on, so their neighbours' counts and shares take in part of that weight."]}, "run_times": {"this_property": ["Our DFT code, r²SCAN single point with density of states, 2 runs (8 atoms, 147 k-points, 1,372-point k-mesh for the density of states): 5 to 7 s each on 16 vCPUs (AMD EPYC).", "Of these, the runs added for the analysis of the shells used 80 vCPU-seconds.", "Of these, the runs added for the analysis of the band edges used 1.9 vCPU-minutes."]}}